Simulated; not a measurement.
{"formula": "Fe3CoNi2", "space_group": "Cmmm", "property": "magnetocrystalline anisotropy and orbital moments", "method": {"name": "r²SCAN with spin–orbit coupling, in the projected form, by second variation, summed by tetrahedra, without the spins' canting", "program": "dft", "known_error": "On 20 ferromagnetic metals in our tests, given their measured structures and orders, it had the measured easy direction for 16 and the anisotropy constant within a factor of two for 10, but another order can reverse its sign. r²SCAN has no unique form for spins that can tilt. On 60 random magnets with small cells, in the DFT code but with smearing, older PAW data and coarser k-meshes, the spin–orbit part in its multicollinear form, which we trust less, differed from the projected form's by a median of 21%, and had the other sign for 6."}, "notes": ["The anisotropy field is 2K/M, the magnetic hardness is √(K/μ₀M²), and the bound on the energy product is for a coercivity as large as that field.", "The anisotropy is for 0 K, and includes the dipolar energy. We haven't tested the orbital moments against measurements.", "An element's sites are numbered as they come in the structure.", "The remaining notes are on the crystal's structure and ground state.", "r²SCAN puts the magnetic metals Cr, Fe and Co too low in energy beside many of their compounds, so one that has been made can seem unstable, most of all where that element is among its competing phases.", "r²SCAN can give a metal moments that are too large, or that the real one lacks, and can choose the wrong order."], "values": {"anisotropy_constant_MJ_per_m3": 0.72, "anisotropy_energy_meV_per_magnetic_atom": 0.051, "easy_axis": "c", "direction_is_clear_of_the_k_point_error": true, "anisotropy_field_T": 0.88, "magnetic_hardness_parameter": 0.46, "bound_on_the_energy_product_kJ_per_m3": 830, "spin_magnetisation_T": 2.06, "orbital_moments_μB": {"spins along c": {"Fe1": 0.057, "Fe2": 0.058, "Co": 0.07, "Ni1": 0.061, "Ni2": 0.056, "Ni3": 0.057}, "spins along a": {"Fe1": 0.053, "Fe2": 0.051, "Co": 0.065, "Ni1": 0.049, "Ni2": 0.049, "Ni3": 0.042}}}, "structure": {"cell": {"a": 3.74, "b": 11.223, "c": 6.499}, "sites": [["Fe", "4k", 0, 0, 0.2483], ["Fe", "8n", 0, 0.3323, 0.2433], ["Co", "4i", 0, 0.1636, 0], ["Ni", "2b", 0.5, 0, 0], ["Ni", "2c", 0.5, 0, 0.5], ["Ni", "4j", 0, 0.1676, 0.5]], "relaxed_in": "r²SCAN", "starting_structure": "a calculated one from the Alexandria database"}, "ground_state": {"method": "r²SCAN", "program": "dft", "energy_above_hull_meV_per_atom": 78, "magnetic_order": "ferromagnetic"}, "notes_on_the_results": {"notes": ["Spin–orbit coupling is added to the collinear state by second variation. In r²SCAN the spin moments within atomic spheres are Fe1 3.05, Fe2 3.04, Co 1.85, Ni1 0.81, Ni2 0.88, Ni3 0.85 μB. The magnetic atoms are taken to be those of Fe1, Fe2, Co, Ni1, Ni2 and Ni3.", "The easiest direction is c. Spins along a cost 0.051 meV per magnetic atom more, and along b, the hardest, 0.051. The barrier between the first two is K = 0.72 MJ/m³, to within about 0.02 from the k-points and how they are summed.", "In meV per magnetic atom, the energy along a less that along c is made of +0.060 from spin–orbit coupling in second variation with smearing, +0.000 from removing the smearing and −0.009 from the dipolar fields between the atoms (without a sample's shape). Half the change in each element's spin–orbit energy is Fe +0.025, Co +0.029, Ni +0.005. That splits what two elements cause together equally between them, and would add up to the first part if second order were exact.", "Orbital moments are means over a site's atoms, projected on orthogonalised (Löwdin) atomic orbitals, in second variation, and positive where parallel to the atom's spin.", "The dipolar part is summed over the spin density of the run without spin–orbit coupling. It leaves out each atom's field on itself, taking an atom to be all the points that lie nearest to it. With touching spheres as the atoms, it would be −0.008 meV per magnetic atom, in place of −0.009.", "In its projected form, r²SCAN sees the spin density only along the direction that is being tested, so a tilt of the spins away from that direction has no exchange field. Symmetry lets the spins cant when they lie along some of these directions. The projected form leaves out the energy of that canting, which can exceed the whole anisotropy, and reverse its sign.", "The finest k-mesh has 2,400 points. The directions' energies are summed on it by tetrahedra, which have no smearing but converge more slowly with the k-mesh. The density, the spin and orbital moments and the elements' shares have a Gaussian smearing of 0.1 eV. The PAW data and the cutoff, of 561 eV, are the defaults of the DFT code."]}, "run_times": {"this_property": ["r²SCAN single point (12 atoms, 300 k-points, spin-polarised): 22 s on 8 vCPUs (Intel Xeon).", "NumPy and SciPy, dipolar sum over the spin density: 4 s on 8 vCPUs (Intel Xeon).", "r²SCAN single point with force-theorem magnetic anisotropy, continued from the converged state (12 atoms, 300 k-points, 2,400-point k-mesh for the non-self-consistent bands, spin-polarised): 4.0 min on 8 vCPUs (Intel Xeon).", "Together these used 35 vCPU-minutes."]}}